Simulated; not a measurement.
{"property": "adsorption energy beyond DFT", "adsorbate": "OH", "adsorbate_name": "hydroxyl radical", "adsorbate_formula": "HO", "surface": "W(110), with half a layer of O in threefold hollows (2×1)", "series": ["Adsorption of OHx on W(110), with half a layer of O in threefold hollows (2×1), changing the number of H", "Adsorption of the radicals CH3, NH2, OH and F on W(110), with half a layer of O in threefold hollows (2×1), changing the element", "Adsorption of OH on metals with adsorbed O, changing the metal, with its usual cover of O"], "definition": "The energy of the slab with one adsorbate, less those of the relaxed clean slab and the free adsorbate, so that a negative one means binding. It has no zero-point, thermal or spin–orbit term.", "slab": "The slab was cut from the bulk crystal, with 4 atomic layers. The lowest 2 are held at the bulk's places. Its cell has 64 W and 8 O, and one adsorbate on one side, which is 0.88 per nm².", "structures": "A value beyond DFT is from single points on r²SCAN+rVV10's lattice and structures, and not at its own minimum. The structure with the adsorbate is the lowest found in which it stays whole, from poses that learned potentials proposed. Its O is bonded to 3 W of the surface, in a hollow with no atom of the next layer beneath it.", "methods": {"RPA": "Exact exchange and the RPA's correlation on PBEsol's orbitals, with PAW, cutoffs of 570 eV for the orbitals and 200 eV for the response, and the DFT code's own corrections for that cutoff and for the mesh. It takes the whole slab, without spin, in a cell 22 Å high, with a shifted 2×2 mesh, and the free adsorbate in a box, spin-polarised, with 1 unpaired electron. The slab has Fermi–Dirac smearing of 0.1 eV.", "the functionals": "Plane-wave PAW DFT, with a dipole correction and Gaussian smearing of 0.2 eV, extrapolated to none. r²SCAN+rVV10 relaxed the slabs at a cutoff of 570 eV with a Γ-centred 3×3 mesh. rev-vdW-DF2, vdW-DF2 and RPBE each relaxed the lowest structure and its references again, with no search of its own (so a looser form may be lower in it) and with the slab scaled to its own lattice, at 510 eV (570 for vdW-DF2). The free adsorbate is in a box, at Γ with 0.01 eV of smearing. The DFT code's cutoffs are the middle of a smooth edge, and its single points have its search for lower electronic states. The slab's runs have no spin, and that with the adsorbate was tested for a magnetic state."}, "known_errors": {"beyond DFT": "This sort of face and adsorbate is unchecked against measurements. Against 14 measured energies of H, O, I, CH₃, CO and NO on late transition metals, RPA erred by 0.12 eV (6%) on average, which met our marks; r²SCAN+rVV10 erred by 0.54 eV (27%) in the same cases. In tests of convergence alone, a finer mesh or a higher response cutoff moved the RPA by 0.01 eV (1%) on average.", "the functionals": "This sort of face wasn't checked against measurements. On others r²SCAN+rVV10 mostly bound small adsorbates too strongly, with mean errors of 23% for atoms, radicals and CO on bare metals, 31% for other molecules there and 41% on bare conducting compounds. Against the RPA on its own structures, on Cu, Ru, Mo and TiN, r²SCAN+rVV10 bound molecules more strongly by 0.42 eV on average (44%, in 38 cases), and atoms and radicals by 0.45 eV (12%, in 17). rev-vdW-DF2 did so by 21% and 13%. In 70 random cases, two searches that were at least as thorough as this one differed by over 0.05 eV in five (by up to 1.2 eV, or about 50%), and in a sixth only one of them found a minimum with the molecule whole. So a lower structure is missed in a few per cent or more. In 25 cases, 1.3 to 2 times the area moved the energy by 0.02 eV on average (1%), and 0.19 at most. On ten metallic faces two more held layers moved CO's and O's energies by 0.06 eV on average (2%), and by 0.13 at most."}, "adsorption_energy_eV": {"RPA": -3.88, "r²SCAN+rVV10": -4.27, "rev-vdW-DF2": -4.27, "vdW-DF2": -3.75, "RPBE": -3.58}, "agreement": "All the methods agree on the sign.", "structure": {"about": "In Å, from the slab's nearest atom, with z along the outward normal.", "cell_ang": [[10.951, 0.0, 0.0], [-3.65, 10.325, 0.0], [0.0, 0.0, 25.0]], "adsorbate": ["O -1.19 0.95 1.45", "H -0.93 0.93 2.38"], "nearest_atoms_of_the_slab": ["W 0.00 0.00 0.00", "W -0.99 2.68 0.02", "W -2.69 -0.04 0.04", "O 1.44 0.87 1.19", "O -4.08 0.92 1.18", "O 0.52 3.48 1.20", "W -3.62 2.57 0.01", "O -3.14 -1.71 1.20", "W -1.77 1.28 -2.20", "W 1.89 2.53 0.03", "W -1.75 -2.62 0.03"]}, "run_times": ["the RPA on PBEsol's orbitals, in the DFT code, 2 runs (72 to 74 atoms): 228 to 236 s each on one H100.", "the RPA on PBEsol's orbitals, for the free adsorbate, in the DFT code (2 atoms): 11 s on one H200."]}